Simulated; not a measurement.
{"formula": "RbNa2MnH6", "space_group": "P2_1/c", "property": "refractive index and optical absorption", "method": {"name": "r²SCAN by independent particles, moved to HSE06's gap, without excitons, local fields, phonons or spin–orbit coupling", "program": "dft", "known_error": "We have no test on magnets, and in our tests on 54 other crystals with direct gaps over 1.2 eV, it missed the refractive index measured below the gap by 3% on average."}, "notes": ["The onsets share the error of HSE06's gap. In our tests on 44 magnetic insulators of 3d metals, HSE06 missed the measured gap, mostly an edge of absorption, by 0.7 eV on average, and was usually too wide.", "The remaining notes are on the crystal's structure and ground state.", "r²SCAN can choose the wrong magnetic order, or give one to a crystal that really has none."], "caution": "Some of these results are doubtful; see the notes after them.", "structure": {"cell": {"a": 5.703, "b": 5.624, "c": 9.74, "beta": 124.95}, "sites": [["Rb", "2a", 0, 0, 0], ["Na", "4e", 0.2782, 0.0711, 0.7692], ["Mn", "2d", 0.5, 0, 0.5], ["H", "4e", 0.1657, 0.0539, 0.3393], ["H", "4e", 0.3938, 0.6087, 0.1134], ["H", "4e", 0.4996, 0.7736, 0.9397]], "relaxed_in": "r²SCAN", "starting_structure": "a calculated one from the Alexandria database"}, "values": {"refractive_index_at_long_wavelengths": 1.76, "electronic_permittivity": 3.1, "refractive_index_at_589_nm": 1.82, "refractive_index_at_589_nm_by_polarisation": {"at 61° from c": 1.8, "at 25° from a": 1.81, "at 6° from b": 1.84}, "birefringence_at_long_wavelengths": 0.025, "birefringence_at_589_nm": 0.037, "abbe_number": null, "onset_of_direct_absorption_at_1_per_μm_eV": 2.77, "onset_above_band_gap_eV": 0.15, "onset_of_direct_absorption_at_10_per_μm_eV": 5.6, "direct_absorption_at_589_nm_per_μm": 0, "efficiency_of_an_ideal_solar_cell_0.5_μm_thick_by_direct_absorption_percent": 6.3}, "ground_state": {"method": "r²SCAN", "program": "dft", "energy_above_hull_meV_per_atom": 49, "magnetic_order": "antiferromagnetic"}, "notes_on_the_results": {"notes": ["Every transition is moved up by 1.76 eV, which makes the least direct gap 2.65 eV, as in HSE06. The band gap in HSE06 is 2.61 eV, and without phonons nothing is absorbed between the two.", "The transition across r²SCAN's least direct gap is forbidden or nearly so: its Kane energy 2|p|²/m is under 0.01 eV. No transition at that point up to 3.0 eV higher has a mean Kane energy of 1 eV.", "The polarisations' onsets lie close together: their spread, from where one reaches 1 per μm to where all do, is 0.04 eV.", "Up to 10 eV, the mean ε₂, smoothed by 0.1 eV, has peaks of 0.41 at 2.9 eV, 0.78 at 3.7 eV and 4.8 at 7.0 eV.", "The mean index rises by 0.0633 from 656 to 486 nm, for an Abbe number of 12.9, which doesn't count, since the crystal absorbs at or near those wavelengths.", "Sunlight (AM1.5G) offers 4.9 mA/cm² above the band gap of 2.61 eV, of which a film 500 nm thick on a mirror, with no reflection at its front, absorbs 3.0. With only the radiative loss of a perfect absorber with that gap, a film's efficiency would be 6.3%. That is as uncertain as the absorption near the edge.", "The shift exceeds the gap that it corrects, so the strength of the absorption near the edge is uncertain. Where that absorption is strong, the index is uncertain too, even at long wavelengths. In a magnet one shift for all transitions is crude, and those within an ion's own shell, which colour many such crystals, are missing.", "The remaining notes are on the crystal's structure and ground state.", "Without a U, the gap in r²SCAN of a compound with moments on an open d shell can be several times too narrow."]}, "run_times": {"this_property": ["HSE06 single point (40 atoms, 16 k-points, spin-polarised): 48 s on 32 vCPUs (Intel Xeon).", "r²SCAN single point with independent-particle optics (40 atoms, 96 k-points, 229 bands, k·p interpolation between the k-points, spin-polarised): 4.5 min on 16 vCPUs (Intel Xeon).", "r²SCAN single point with independent-particle optics (40 atoms, 96 k-points, 1 k-point for the optics, 71 empty bands, spin-polarised): 2.3 min on 16 vCPUs (Intel Xeon).", "Together these used 2.2 vCPU-hours."]}}